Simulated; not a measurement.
{"series": "CH3CH(CH3)OH* → CH3C(CH3)OH* + H* on Rh(111)", "what_changes": "the layer that covers the face", "about": "These values are gathered from the members' own records, and the series may have further members that aren't given here. A pair of members is compared in the methods that have both. The methods disagree on it if two put it in opposite orders, each by more than any stated margin, and it's otherwise too close to tell if one is within that margin. Signs are counted likewise. A percentage is null where the mean size is within the margin. Agreement between methods doesn't show that they're right.", "quantities": [{"quantity": "the top above the free molecule, in eV", "methods_and_checks": ["Plane-wave PAW DFT. rev-vdW-DF2 made the structures and vibrations, from starts that learned potentials proposed, and r²SCAN+rVV10, optB88-vdW and RPBE are single points on those structures. optB88-vdW is close kin to rev-vdW-DF2, so their agreement shows little. RPBE has no dispersion, so it binds large fragments too weakly, to the slab and to each other. A star marks what is adsorbed. Energies are electronic, with no zero-point energy unless they say so. PET-MAD ran with D3 dispersion. A covered cell keeps its whole layer, and no barrier to getting through that is counted. Against 15 barriers of small molecules on Ru, Rh, Ir and NiAl, derived from measurements (three are those of functionals that match molecular beams, one of them RPBE), the mean absolute error was 0.41 eV (46% of the mean size) in rev-vdW-DF2, 0.50 (55%) in r²SCAN+rVV10, 0.35 (39%) in optB88-vdW and 0.16 (18%) in RPBE. On average rev-vdW-DF2 put the 7 from the gas 0.56 eV (77%) too low, the 5 splittings on the surface 0.29 eV (31%) too low and the 3 recombinations 0.28 eV (22%) too high. In rev-vdW-DF2, 29 differences between them of over 0.2 eV (0.87 on average) were 58% off, and 86% had the right sign. So rev-vdW-DF2 missed our pass mark (0.2 eV and 25%, with differences under 50% off and 85% right in sign). RPBE met it. Trends between faces are barely tested. No measured case had a halogen, a precursor or a large ligand, or was on Mo or a silicide. That check is of clean faces. Among spectators only two values were checked, water's binding among O on Ru and CO's barrier to burning among O on Rh (with 0.44 of a layer, against the measured 0.5), and the mean absolute error was 0.18 eV (20% of the mean size) in rev-vdW-DF2, 0.33 (37%) in r²SCAN+rVV10, 0.18 (21%) in optB88-vdW and 0.27 (30%) in RPBE. These are too few for a pass."], "members": [{"member": "none", "rev-vdW-DF2": -0.04, "r²SCAN+rVV10": -0.27, "optB88-vdW": -0.02, "RPBE": 1.16}, {"member": "hfac*, 2 in the cell, or 1.3 a nm² (hfac is hexafluoroacetylacetonate, C5HO2F6)", "note": "Its own record lists doubts.", "rev-vdW-DF2": -0.33, "r²SCAN+rVV10": -0.54, "optB88-vdW": -0.38, "RPBE": 1.07}, {"member": "(Cp)*, 3 in the cell, or 1.9 a nm² (Cp is cyclopentadienyl, C5H5)", "note": "Its own record lists doubts.", "rev-vdW-DF2": 0.1, "r²SCAN+rVV10": -0.06, "optB88-vdW": 0.06, "RPBE": 1.32}, {"member": "(EtCp)*, 3 in the cell, or 1.9 a nm² (EtCp is ethylcyclopentadienyl, C7H9)", "note": "Its own record lists doubts.", "rev-vdW-DF2": 0.11, "r²SCAN+rVV10": 0.04, "optB88-vdW": 0.06, "RPBE": 0.99}, {"member": "(MeCp)*, 3 in the cell, or 1.9 a nm² (MeCp is methylcyclopentadienyl, C6H7)", "note": "Its own record lists doubts.", "rev-vdW-DF2": 0.09, "r²SCAN+rVV10": -0.06, "optB88-vdW": 0.04, "RPBE": 1.42}, {"member": "acac*, 3 in the cell, or 1.9 a nm² (acac is acetylacetonate, C5H7O2)", "note": "Its own record lists doubts.", "rev-vdW-DF2": 0.04, "r²SCAN+rVV10": -0.16, "optB88-vdW": 0.07, "RPBE": 1.66}, {"member": "Me-amd*, 4 in the cell, or 2.5 a nm² (Me-amd is N,N'-dimethylacetamidinate, C4H9N2)", "note": "Its own record lists doubts.", "rev-vdW-DF2": 0.25, "r²SCAN+rVV10": 0.03, "optB88-vdW": 0.17, "RPBE": 2.19}, {"member": "CH2CHCH2*, 3 in the cell, or 3.0 a nm²", "rev-vdW-DF2": 0.4, "r²SCAN+rVV10": 0.16, "optB88-vdW": 0.39, "RPBE": 2.15}, {"member": "PF3*, 3 in the cell, or 3.0 a nm²", "note": "Its own record lists doubts.", "rev-vdW-DF2": -0.19, "r²SCAN+rVV10": -0.44, "optB88-vdW": -0.24, "RPBE": 1.29}, {"member": "F*, 10 in the cell, or 9.9 a nm²", "note": "On the lowest proposed path DFT couldn't converge this step's saddle, so the barrier is only an estimate, which may be too high or too low. Its own record lists doubts.", "rev-vdW-DF2": -0.48, "r²SCAN+rVV10": -0.74, "optB88-vdW": -0.46, "RPBE": 1.24}], "agreement": {"margin": 0.05, "all methods but RPBE": {"on_each_member's_sign": {"agree": 4, "disagree": 3, "too_close_to_tell": 3}, "on_each_pair's_order": {"agree": 38, "disagree": 0, "too_close_to_tell": 7}}, "all methods": {"on_each_member's_sign": {"agree": 1, "disagree": 7, "too_close_to_tell": 2}, "on_each_pair's_order": {"agree": 28, "disagree": 12, "too_close_to_tell": 5}}, "r²SCAN+rVV10 against rev-vdW-DF2": {"on_each_member's_sign": {"agree": 4, "disagree": 2, "too_close_to_tell": 4}, "on_each_pair's_order": {"agree": 40, "disagree": 0, "too_close_to_tell": 5}, "mean_difference": -0.199, "mean_absolute_difference_as_percent_of_the_mean_size": 98.0, "mean_absolute_difference_in_changes_between_members_as_percent_of_their_mean_size": 20.9}, "optB88-vdW against rev-vdW-DF2": {"on_each_member's_sign": {"agree": 7, "disagree": 0, "too_close_to_tell": 3}, "on_each_pair's_order": {"agree": 39, "disagree": 0, "too_close_to_tell": 6}, "mean_difference": -0.026, "mean_absolute_difference_as_percent_of_the_mean_size": 19.7, "mean_absolute_difference_in_changes_between_members_as_percent_of_their_mean_size": 14.1}, "RPBE against rev-vdW-DF2": {"on_each_member's_sign": {"agree": 5, "disagree": 3, "too_close_to_tell": 2}, "on_each_pair's_order": {"agree": 29, "disagree": 9, "too_close_to_tell": 7}, "mean_difference": 1.45, "mean_absolute_difference_as_percent_of_the_mean_size": 716.3, "mean_absolute_difference_in_changes_between_members_as_percent_of_their_mean_size": 120.7}}}]}